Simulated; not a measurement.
{"formula": "Ba2InSbTe5", "space_group": "Pnma", "property": "dielectric response", "method": {"name": "r²SCAN perturbation theory for the field, and r²SCAN+rVV10 finite displacements for the vibrations, at 0 K", "program": "dft", "known_error": "In our tests against measurements, in r²SCAN, electronic permittivities of main-group and closed-shell compounds were typically 4% too high (65 crystals), and static ones from 20 to 40 were 16% off (20, mostly measured at room temperature)."}, "notes": ["In our tests on crystals that have gaps under 1.5 eV and no Pb or Bi, the electronic permittivity was up to 40% off.", "The indices and the reflectance, at normal incidence, hold well below the gap and above the vibrations, and the polarisability is by Clausius and Mossotti's relation. A single permittivity is a mean over directions, and the single index and the reflectance follow from the mean electronic permittivity. The principal indices are listed lowest first, and the birefringence is their spread.", "Tensors have x along a and y in the plane of a and b, and a Born tensor is that of the atom at its site's listed position, with a row for each direction of the field. An element's sites are numbered in the structure's order.", "The listed frequencies are harmonic, at Γ and transverse, with each degenerate set given once. Stability away from Γ wasn't calculated.", "The values leave out spin–orbit coupling.", "The remaining notes are on the crystal's structure and ground state.", "Without spin–orbit coupling, a narrow gap in r²SCAN+rVV10 of a compound of Sb, Te, Hg or Tl can be too wide as well as too narrow."], "caution": "Some of these results are doubtful; see the notes after them.", "values": {"static_permittivity": 38.6, "electronic_permittivity": 10.3, "ionic_permittivity": 28.3, "refractive_index": 3.21, "principal_refractive_indices": [2.925, 3.141, 3.531], "birefringence": 0.606, "reflectance_below_the_gap": 0.275, "electronic_polarisability_Å3_per_formula_unit": 58.7, "static_permittivity_tensor": [[20.8, 0, 0], [0, 77.5, 0], [0, 0, 17.4]], "electronic_permittivity_tensor": [[9.87, 0, 0], [0, 12.5, 0], [0, 0, 8.56]], "born_charges_e": [{"site": "Ba1", "mean": 2.77, "tensor": [[2.73, 0, 0.17], [0, 2.56, 0], [-0.55, 0, 3.01]]}, {"site": "Ba2", "mean": 2.99, "tensor": [[3.39, 0, 0.35], [0, 2.66, 0], [0.38, 0, 2.94]]}, {"site": "In", "mean": 2.72, "tensor": [[2.5, 0, -0.86], [0, 2.88, 0], [-0.45, 0, 2.78]]}, {"site": "Sb", "mean": 4.54, "tensor": [[2.91, 0, -0.39], [0, 7.44, 0], [0.24, 0, 3.28]]}, {"site": "Te1", "mean": -2.71, "tensor": [[-2.11, 0, -0.68], [0, -4.74, 0], [-0.15, 0, -1.28]]}, {"site": "Te2", "mean": -2.18, "tensor": [[-2.07, 0, 0.23], [0, -1.77, 0], [-0.01, 0, -2.71]]}, {"site": "Te3", "mean": -2.27, "tensor": [[-1.6, 0, -0.08], [0, -2.59, 0], [-0.13, 0, -2.62]]}, {"site": "Te4", "mean": -3.47, "tensor": [[-3.31, 0, 0.36], [0, -4.43, 0], [0.21, 0, -2.65]]}, {"site": "Te5", "mean": -2.39, "tensor": [[-2.42, 0, 0.44], [0, -2.01, 0], [0.16, 0, -2.75]]}], "infrared_active_frequencies_cm-1": [16, 24, 35, 39, 42, 43, 44, 47, 50, 51, 58, 61, 65, 67, 67, 70, 73, 75, 80, 85, 88, 94, 98, 102, 104, 106, 109, 109, 113, 116, 118, 125, 128, 131, 132, 150, 152, 152, 156, 166, 180, 188], "permittivity_that_each_adds": [0.12, 0.43, 0.08, 18.1, 0.83, 0.58, 1.73, 0.0, 0.87, 0.01, 0.03, 0.0, 0.46, 0.13, 0.06, 0.05, 0.2, 0.13, 0.01, 0.13, 0.33, 0.16, 0.07, 0.28, 0.08, 0.49, 1.04, 0.05, 0.05, 0.33, 0.08, 0.22, 0.0, 0.19, 0.05, 0.46, 0.02, 0.01, 0.23, 0.0, 0.18, 0.0], "other_optical_frequencies_cm-1": [25, 28, 28, 30, 30, 34, 36, 36, 37, 40, 46, 46, 48, 48, 49, 50, 51, 53, 53, 55, 57, 57, 60, 62, 63, 63, 66, 69, 73, 76, 79, 84, 85, 85, 91, 95, 98, 98, 99, 102, 103, 103, 107, 108, 112, 113, 113, 113, 116, 117, 128, 129, 138, 139, 151, 155, 155, 156, 157, 161, 163, 180, 189], "highest_polar_longitudinal_frequency_cm-1": 188}, "structure": {"cell": {"a": 13.925, "b": 4.596, "c": 20.345}, "sites": [["Ba", "4c", 0.0509, 0.25, 0.1337], ["Ba", "4c", 0.4268, 0.25, 0.1251], ["In", "4c", 0.3228, 0.25, 0.8178], ["Sb", "4c", 0.2683, 0.25, 0.4655], ["Te", "4c", 0.092, 0.25, 0.9628], ["Te", "4c", 0.2595, 0.25, 0.6055], ["Te", "4c", 0.2904, 0.25, 0.2936], ["Te", "4c", 0.3965, 0.25, 0.9487], ["Te", "4c", 0.4992, 0.25, 0.7554]], "relaxed_in": "r²SCAN+rVV10", "starting_structure": "a measured one from the Crystallography Open Database"}, "ground_state": {"method": "r²SCAN+rVV10", "program": "dft", "energy_above_hull_meV_per_atom": 0, "magnetic_order": "none"}, "notes_on_the_results": {"notes": ["The least direct gap is only 1.05 eV in r²SCAN+rVV10, whose gaps are usually too narrow, so the electronic permittivity and the figures that grow with it may be too large. In our tests r²SCAN's ε∞ was 7% above measurement in GaAs, but 29% in Cu₂O, whose band edge has d states.", "Of the 28.3 that the ions add to the mean permittivity, 18.1 comes from the vibration at 39 cm⁻¹ (kinetic energy 51% Te and 42% Sb). The lowest vibration that adds 0.1 or more is at 16 cm⁻¹ (48% Te, 37% Ba and 13% Sb), and adds 0.12. The polar vibrations' mean frequency, weighted by what each adds and taken over inverse squares, is 43 cm⁻¹.", "The lowest optical vibration's kinetic energy is 48% Te, 37% Ba and 13% Sb, and the highest one's 58% In and 38% Te.", "The lowest frequency is too near zero to tell whether the crystal would distort, since for such a vibration a real one under 20 cm⁻¹ can't be told from an imaginary one.", "The structure's symmetry forbids piezoelectricity."]}, "run_times": {"this_property": ["r²SCAN+rVV10 finite-difference Γ-point phonons with their ground state, 2 runs (36 atoms): 31 min (20 k-points) and 57 min (72 k-points) on 16 vCPUs (Intel Xeon).", "r²SCAN DFPT permittivity and Born charges with their ground state (36 atoms, 20 k-points, further k-points of its own for the field's response): 5.2 min on 16 vCPUs (AMD EPYC).", "Together these used 25 vCPU-hours."]}}